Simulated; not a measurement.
{"formula": "ZrTi3N4", "space_group": "Pm-3m", "property": "core-level shift in X-ray photoemission", "of": {"line": "Ti 2p", "reference": "titanium, in space group 194"}, "method": {"name": "r²SCAN without spin–orbit coupling, with a core electron lifted to the Fermi level on one atom in a supercell of 64 atoms, and the valence electrons relaxed (ΔSCF). Our own script subtracts the reference crystal's result", "program": "VASP 6.6.1", "known_error": "In our tests on 43 lines of metals it missed the measured shifts by 0.3 eV on average, and Pd's and Pt's in intermetallics were about 0.6 too high."}, "notes": ["A positive shift is a higher binding energy than the reference's. The initial-state part is from the level's depth in the ground state, and the screening part is positive where the hole is screened less well than in the reference. Satellites, vibrations and surfaces are left out.", "The level's depth is from the crystal's own cell, and the screening part from two runs of the supercell with the same settings, with the hole and without. There the hole's atom is a species of its own, and the others may have softer PAW files.", "The reference was calculated at its measured structure."], "structure": {"cell": {"a": 4.343}, "sites": [["Zr", "1a", 0, 0, 0], ["Ti", "3c", 0, 0.5, 0.5], ["N", "1b", 0.5, 0.5, 0.5], ["N", "3d", 0.5, 0, 0]], "relaxed_in": "r²SCAN", "starting_structure": "an ordered model of a disordered alloy, made by putting other elements into a structure from the Materials Project or the Crystallography Open Database and relaxing it with the learned potential PET-OMat"}, "values": {"binding_energy_from_the_fermi_level_eV": 454.75, "binding_energy_shift_eV": 0.95, "initial_state_part_eV": 1.22, "screening_part_eV": -0.27, "counted_from": "the Fermi level", "reference_counted_from": "the Fermi level"}, "ground_state": {"method": "r²SCAN", "program": "our DFT code", "energy_above_hull_meV_per_atom": 74, "magnetic_order": "none"}, "run_times": {"this_property": ["VASP, r²SCAN ground state with its core levels, 2 runs: 37 s (8 atoms, 1,024 k-points) and 37 s (2 atoms, 6,776 k-points) on 16 vCPUs.", "VASP, r²SCAN ΔSCF core-level binding energy from a ground state and a core-hole run, 2 runs: 8.3 min (36 atoms, 4×4×4 k-mesh) and 10 min (64 atoms, 32 k-points) on 16 vCPUs.", "Together these used 5.3 vCPU-hours.", "Its runs, timed or not, include those on its reference."]}}